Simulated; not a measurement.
{"formula": "Ca2SnO4", "space_group": "Imma", "property": "point defect", "of": {"defect": "Sb on Sn's site"}, "method": {"name": "DD-RSH-CAM supercell at one k-point, with the atoms held where r²SCAN left them after a search in PBEsol, and corrected for its size", "program": "VASP 6.6.1, with our DFT code for the band gap and the permittivities, and pydefect 0.10.1 for the correction", "known_error": "Seventeen donors' levels were 0.19 eV from measured ones on average, but the six deeper than 0.1 eV were 0.4 off and the worst 1.7."}, "notes": ["Charges from +1 to −1 were calculated, in a supercell of 70 atoms whose images lie 9.5 Å apart. There, at one mean-value k-point, away from Γ, VASP relaxed eleven defect structures with PBEsol, and then, with r²SCAN, the best at each charge that the defect held. A relaxation stops, often at its first step in the second functional, once it is predicted to gain under 4 meV more in the first or 8 meV in the second, and that gain is counted. One that runs out of steps may have up to 50 meV left. The size correction (after Kumagai and Oba) uses a static permittivity of 8.2 to 10.6 by axis.", "VASP then ran DD-RSH-CAM on four of the defect's structures and on the perfect cell, with the atoms held. Those are the states that were stable in r²SCAN or might become so, and the hybrid hasn't tested any other charge. The valence-band top is the perfect cell's highest level, moved by r²SCAN's step from its k-point to the true top, and the gap of 5.5 eV is DD-RSH-CAM's by our DFT code. These values leave out spin–orbit coupling, which hardly changes the ground state's gap. DD-RSH-CAM's share of exact exchange falls from 100% at short range to 29% at long range, which is the inverse of the crystal's electronic permittivity, and is half way between at 0.3 Å.", "Only the nearest neighbours are listed, so longer bonds may be left out.", "In our tests on nine oxides of Zn, Cd or main-group metals, DD-RSH-CAM's gap was always wider than the measured one, by 0.7 eV on average. So this gap may be too wide, and levels may lie nearer one edge or both than is given.", "The remaining notes are on the crystal's structure and ground state.", "The gap in r²SCAN is typically 20 to 30% too narrow, by our tests."], "caution": "Some of these results are doubtful; see the notes after them.", "structure": {"cell": {"a": 6.474, "b": 6.645, "c": 9.523}, "sites": [["Ca", "4a", 0, 0, 0], ["Ca", "4e", 0, 0.25, 0.6114], ["Sn", "4c", 0.25, 0.25, 0.25], ["O", "8h", 0, 0.0373, 0.2486], ["O", "8i", 0.24, 0.25, 0.0364]], "relaxed_in": "r²SCAN", "starting_structure": "a guess, made by putting other elements into another crystal's structure, and relaxing or resizing it with learned potentials"}, "values": {"host_band_gap_eV": 5.48, "stable_charges": null, "transition_levels": [{"charges": "+1/-1", "above_valence_band_eV": null, "below_conduction_band_eV": null}]}, "ground_state": {"method": "r²SCAN", "program": "our DFT code", "energy_above_hull_meV_per_atom": 77, "magnetic_order": "none"}, "notes_on_the_results": {"notes": ["As the Fermi level rises through the gap, the defect's charge seems to go from +1 to −1. (+1/−1) isn't settled: at a charge of 0, the study in r²SCAN, with self-interaction taken out, traps its electron, and the hybrid binds it less than that study does, and by under 0.6 eV if at all, on a structure from that study. Whatever that state's energy, the charges +1 and −1 cross 5.34 eV above the valence-band top and 0.14 eV below the conduction-band bottom, so the donor level is at least that deep. The charge of −1 may not be stable at all, since the state at a charge of 0 may lie lower.", "Counting from the valence-band top, the study from r²SCAN's energies, in HSE06's gap of 3.7 eV, has (+1/0) at 3.26 eV. That puts (+1/0) 0.48 eV below HSE06's conduction-band bottom. That study's energy at a charge of 0 isn't plain r²SCAN's, whose self-interaction tends to spread a carrier. The trapped electron's energy is taken from its orbital, as calculated in the same structure without that carrier. Not all of that study's levels are settled.", "At a charge of +1, it has 6 O at 1.96 to 2.05 Å, where Sn had 6 O at 2.04 to 2.15 Å. At a charge of −1, it has 6 O at 2.20 to 2.35 Å, where Sn had 6 O at 2.04 to 2.15 Å.", "With self-interaction taken out, the study in r²SCAN traps an electron 0.48 eV from the conduction-band bottom, at a charge of 0. Methods can differ by half an eV or more on such a carrier, even on one structure.", "These further numbers aren't settled. A state at a charge of 0 isn't counted, since a carrier is bound less than in r²SCAN with its self-interaction taken out. If it is counted, then by DD-RSH-CAM's own states, at +1, 0 and −1, (+1/0) lies 0.18 eV inside the conduction band. At a charge of 0 another structure lies 0.19 eV lower, but there a carrier has a wide orbital, which in so small a cell gains too much by exchange with itself.", "No starting structure put a second electron into the first one's distortion, so a state with two may lie lower than any here, which would deepen its level or add one.", "The remaining notes are on the crystal's structure and ground state.", "The crystal lies 77 meV per atom above another structure of this formula, a measured one (COD 1529022) in space group Pbam."]}, "run_times": {"this_property": ["Our DFT code, r²SCAN DFPT permittivity and Born charges with their ground state (14 atoms, 48 k-points, further k-points of its own for the field's response): 9 s on 16 vCPUs (AMD EPYC).", "Our DFT code, RPA@r²SCAN dielectric matrix at one q-point with its ground state (14 atoms, 4 k-points, 854 empty bands, 150 eV screening cutoff): 29 s on 16 vCPUs (Intel Xeon).", "Our DFT code, DD-RSH-CAM single point (14 atoms, 48 k-points): 54 s on 16 vCPUs (Intel Xeon).", "Our DFT code, DD-RSH-CAM's screened stand-in single point with band energies (14 atoms, 48 k-points, bands at 2 k-points): 83 s on 16 vCPUs (Intel Xeon).", "Our DFT code, r²SCAN single point (14 atoms, 48 k-points): 10 s on 4 vCPUs (AMD EPYC).", "Our DFT code, HSE06 single point with band energies (14 atoms, 48 k-points, bands at 2 k-points): 51 s on 16 vCPUs (AMD EPYC).", "Our DFT code, r²SCAN single point with band energies (14 atoms, 5×5×5 k-mesh, bands at 4 k-points): 15 s on 4 vCPUs (AMD EPYC).", "Our DFT code, r²SCAN DFPT Γ-point phonons, permittivity and Born charges with their ground state (14 atoms, 48 k-points, further k-points of its own for the field's response): 21 s on 16 vCPUs (AMD EPYC).", "pydefect, finite-size charge corrections, 18 runs: 2 to 5 s each on 4 vCPUs (AMD EPYC), summing to 48 s.", "Its runs, timed or not, include those on the perfect crystal, and the semilocal search for the defect's structures."]}}